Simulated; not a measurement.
{"title": "A matched pair for the selective deposition of Ru: RuCpEt(CO)₂, with no inhibitor, on oxidised Cu and on SiO₂", "precursor": "RuCpEt(CO)₂ [dicarbonyl(cyclopentadienyl)(ethyl)ruthenium]", "co-reactant": "H₂ [hydrogen]", "series": ["Selective deposition: RuCpEt(CO)₂ [dicarbonyl(cyclopentadienyl)(ethyl)ruthenium], with no inhibitor, on two surfaces. The first is each member in turn, and the second is amorphous SiO₂ with 4.1 OH per nm²", "Selective deposition: each precursor, with no inhibitor, on two surfaces. The first is Cu₂O(100) with 5.6 bridging OH per nm² (a model of copper's native oxide), and the second is amorphous SiO₂ with 4.1 OH per nm²"], "method": "Plane-wave PAW DFT, on periodic slabs. Learned potentials quenched any glass and proposed the poses and paths, and r²SCAN+rVV10 refined the lowest, so it gives the structures, bond lengths and charges. The other functionals' energies are single points on those structures, with hybrids only where the slab has a gap. A lower pose or path may exist, and only a few sorts of first reaction were searched.", "known_errors": "Such calculations failed our test of whether they predict a measured selectivity. A kinetic rule, which we fixed beforehand, turned their energies into a call of growth on one surface, on the other, or with no selectivity. It was right for 22 of 50 published cases (44%), where always saying “no selectivity” is right for 25. Of the 25 selective cases it got 6 and had 3 backwards, and it called 9 of the other 25 selective. Where all the functionals agreed it was right for 19 of 38. On 24 further cases it got 11, as does that same guess. This tests the slabs, the energies and that rule together, and says nothing of any one energy's accuracy. The simpler comparisons of rates that are given here weren't tested themselves, and neither they nor the methods' agreement should be read as a forecast of whether or where a film grows. Each surface is one small, ideal patch, which is taken to stay as it is. A rate is that of the most reactive site that was found, however scarce, so a face with few such sites can seem as reactive as one with many. Steps, grain boundaries, dirt, later reactions, the precursor's decomposition in the gas and the growth of nuclei are left out, so a ratio of first steps' rates isn't a film's selectivity. This method's transition states missed our check against measurements: r²SCAN+rVV10 put 18 of 19, mostly of small molecules on silicon and metals, lower against the gas than experiments do, and was off by 0.38 eV on average (76% of their mean size, or 3.7 decades in a rate at 250 °C), and rev-vdW-DF2 by 0.30 eV (59%). A second check judged r²SCAN+rVV10's mean errors by pass marks that we fixed beforehand. Its measurements are mostly of small molecules, and its desorptions mostly of weakly bound ones, near 200 K. The 55 free-energy barriers to desorption from metals were 22% off, mostly too high, which passes, but is no better than guessing one value for all (rev-vdW-DF2 was 30% off, mostly too low, and misses). Without Au and Ag r²SCAN+rVV10's error is 32%, which would miss. The 31 on bare oxides and graphite were 18% off, which passes (rev-vdW-DF2 was 29% off, and misses). The 20 prefactors of desorption were 1.5 decades off, mostly too high, which only just passes, but is no better than guessing one value for all. The 16 free-energy barriers to a first reaction on metals were 26% off, mostly too low, which misses (rev-vdW-DF2 was 26% off, mostly too low, and misses). The 14 free-energy barriers to a layer's decomposition on metals were 51% off, mostly too high, which misses, and is no better than guessing one value for all (rev-vdW-DF2 was 50% off, and misses). The worst was four times too high, in a perfect layer that left its fragments no free site, and 3 more layers gave no value. The 10 chances that a precursor reacts at a collision were 4.2 decades off, too high in 8, which misses, and is no better than guessing one value for all (rev-vdW-DF2 was 4.0 decades off, too high in 8, and misses). About half of those references are our estimates from the dose that saturates a face, whereas the calculation is for its best site. The 12 chances that H₂ or CH₄ reacts at a collision with a metal were 1.6 decades off, too high in 12, which passes (rev-vdW-DF2 was 1.0 decades off, too high in 10, and passes). The 43 full layers' densities were 27% off, which misses. On metals the outcome was right for 42 of 43 molecules that react on heating, and 18 of 27 that leave whole, which misses. Another 5 of its slowest cases hadn't ended. No rate was checked for a precursor of Mo, Ru or Hf, on a native oxide, or for any precursor on a layer. The SiO₂ slab isn't in its lowest form. The values here count from the slab as it was prepared, unless they say otherwise.", "definitions": "Energies are electronic ones, in eV, with no zero-point term. A binding energy, a top and a reaction energy count from the surface and the molecule apart, and are negative where they lie lower. A reaction's top is its highest saddle, or what stands in for one, and its products may lie higher still. Its barrier is that top above the whole molecule's bound state, as it's given. No barrier was searched between that state and the gas or a path's start, so the desorption barrier is taken as the binding's size. A reaction's values are those of the site where its path was followed, and its product may lie lower at another. A table of the fastest reaction's rates takes each method's own fastest at each temperature. A star marks what is bound to the surface, and ·H a molecule or ligand that has taken up a hydrogen.", "rates": {"about": "Rates are by transition-state theory, from each named method's energies on r²SCAN+rVV10's structures, with a value for each temperature. The spread is the range of the methods' logarithms. rev-vdW-DF2 and optB88-vdW are close kin, so their agreement shows little. Gases are ideal, with their translation, rigid rotation, symmetry number and spin. Calculated vibrations are r²SCAN+rVV10's harmonic ones, of the whole molecule and of the surface's light atoms that it engages. A small imaginary one counts as real, and any under 50 cm⁻¹ is raised to that. Estimated vibrations come from a rule of ours, which turns a gas's rigid motions into soft vibrations and is fitted to calculated ones, so their prefactors are only typical ones. On 919 calculated states, most of them outside that fit, it misses the free energy's thermal part by 12% on average (about 13-fold in a rate at 280 °C), and by far more with bulky ligands, so it's shifted to match a like calculated state where there is one. Where H₂ meets a precursor's fragment, the estimate for a top or an added product is instead the median of the like calculated ones, which misses those by 7% on average. Every site is taken to cover 0.2 nm², to match the calculated one, to ignore its neighbours and to trap each molecule that strikes it while it's empty. Desorption follows from that by detailed balance. “At once” marks a constant over kT/h, about 10¹³ s⁻¹, where this theory fails and no spread is given. A reaction's rate is how fast an unreacted site is converted for good, if that were its only reaction. A product can fall back until its by-product leaves, or until a further step uses it up, which is assumed to take a second. Only the time that a site spends unreacted is counted, so a rate can exceed that step's. The rate includes the wait for a molecule, so it can't exceed the collisions, and methods that all reach that limit may still differ on the barrier. Tunnelling, other conformers and a weakly bound molecule's free gliding are left out, so the spread isn't the whole error. These are single steps on an ideal face, and not rates of growth.", "celsius": [150, 250, 350], "pressures_Pa": {"precursor": 10, "co-reactant": 100}}, "surfaces": {"oxidised Cu": {"is": "Cu₂O(100) with 5.6 bridging OH per nm² (a model of copper's native oxide)", "note": "A real native oxide is disordered, can have Cu(II) at its top, and has the metal beneath it. This slab has none of those, and no Cu that lacks a bond.", "slab's_band_edges_from_the_vacuum_eV": {"r²SCAN+rVV10": {"highest_filled": -4.16, "lowest_empty": -3.0}, "HSE06-D3(BJ)": {"highest_filled": -4.9, "lowest_empty": -2.51}}}, "SiO₂": {"is": "amorphous SiO₂ with 4.1 OH per nm²", "note": "This is one patch of 1.5 nm² of one glass, whose sites differ from each other and from other patches'. It has strained small rings, and hollows about 5 Å deep.", "slab's_band_edges_from_the_vacuum_eV": {"r²SCAN+rVV10": {"highest_filled": -8.15, "lowest_empty": -1.93}, "HSE06-D3(BJ)": {"highest_filled": -9.09, "lowest_empty": -1.75}}}}, "precursor_on_the_clean_surfaces": {"oxidised Cu": {"cell": "1.43 nm², 120 atoms before the gas, 1×1 k-points and 540 eV", "doubts": ["Some of these results are doubtful; see the notes after them."], "whole_molecule": {"held_by": "2 hydrogen bonds between its O and the face's H", "shortest_distances_Å": {"its O to the face's H": 2.02}, "bader_charge_of_the_bound_molecule_e": 0.0, "binding_energy_eV": {"r²SCAN+rVV10": -0.84, "rev-vdW-DF2": -0.65, "optB88-vdW": -0.86, "HSE06-D3(BJ)": -0.93, "spread": "0.28 eV (33%)"}, "vibrations": "calculated", "desorption": {"log10_prefactor_per_second_at_250_C": 17.7, "log10_rate_constant_per_second": {"r²SCAN+rVV10": [9.1, 10.7, 11.8], "rev-vdW-DF2": [11.2, 12.5, "at once"], "optB88-vdW": [8.8, 10.5, 11.7], "HSE06-D3(BJ)": [8.0, 9.9, 11.1], "spread": [3.2, 2.6, null]}}}, "fastest_reaction_by_r²SCAN+rVV10_at_250_C": {"equation": "O–H* + RuCpEt(CO)₂ → O–RuEt(CO)₂* + CpH", "doubts": ["Some of these results are doubtful; see the notes after them."], "sort": "exchange of its C₅H₅ with the face's O–H", "lengths_at_its_top_Å": {"O–H, parting": 1.35, "H–C, forming": 1.28, "Ru–O, forming": 2.13}, "barrier_eV": {"r²SCAN+rVV10": 1.31, "rev-vdW-DF2": 1.45, "optB88-vdW": 1.41, "HSE06-D3(BJ)": 1.72, "spread": "0.41 eV (31%)"}, "top_eV": {"r²SCAN+rVV10": 0.47, "rev-vdW-DF2": 0.8, "optB88-vdW": 0.55, "HSE06-D3(BJ)": 0.79, "spread": "0.33 eV (70%)"}, "reaction_energy_with_the_by_product_in_the_gas_eV": {"r²SCAN+rVV10": 0.81, "rev-vdW-DF2": 0.89, "optB88-vdW": 0.66, "HSE06-D3(BJ)": 0.82, "spread": "0.23 eV (28%)"}, "the_same_with_the_product_settled_to_a_lower_form_which_the_rates_do_not_use_eV": {"r²SCAN+rVV10": 0.37, "rev-vdW-DF2": 0.54, "optB88-vdW": 0.31, "HSE06-D3(BJ)": 0.63, "spread": "0.32 eV (86%)"}, "desorption_barrier_of_the_by_product_eV": {"r²SCAN+rVV10": 0.53, "rev-vdW-DF2": 0.28, "optB88-vdW": 0.35, "HSE06-D3(BJ)": 0.2, "spread": "0.33 eV (62%)"}, "vibrations": "calculated", "log10_prefactor_per_second_at_250_C": 12.0, "notes_on_the_results": {"doubts": ["A stretch of its way has no located saddle, and a higher one may lie there."]}}, "log10_rate_of_the_fastest_reaction_per_site_per_second": {"r²SCAN+rVV10": [-6.8, -5.8, -5.2], "rev-vdW-DF2": [-9.3, -8.5, -7.8], "optB88-vdW": [-7.3, -6.6, -5.8], "HSE06-D3(BJ)": [-6.7, -5.9, -7.0], "spread": [2.6, 2.7, 2.6]}, "other_reactions": [{"equation": "RuCpEt(CO)₂ → Ru(C₅H₅)(CO)₂* + Et*", "doubts": ["Some of these results are doubtful; see the notes after them."], "r²SCAN+rVV10": {"reaction_energy_eV": 0.29}, "notes_on_the_results": {"doubts": ["At 250 °C its product mostly falls back.", "One of its bonds parts where no saddle was located, so its saddle is that of another stage.", "Its path passes through a reacted state 0.5 eV below its product in r²SCAN+rVV10, in which the new bonds aren't yet those of the equation. The reaction may stop there, and that earlier step has no rate of its own here."]}}, {"equation": "RuCpEt(CO)₂ → C₉H₉O₂Ru* + H*, by C–H scission", "doubts": ["Some of these results are doubtful; see the notes after them."], "r²SCAN+rVV10": {"top_eV": 0.65, "reaction_energy_eV": -0.78}, "notes_on_the_results": {"doubts": ["Its reaction energy is that of a lower form of the product, to which no way was calculated."]}}, {"equation": "O–H* + RuCpEt(CO)₂ → O–Ru(C₅H₅)(CO)₂* + C₂H₆", "r²SCAN+rVV10": {"top_eV": 0.91, "reaction_energy_with_the_by_product_in_the_gas_eV": -0.68}}, {"equation": "RuCpEt(CO)₂ → Ru(C₅H₅)Et(CO)* + CO", "doubts": ["Some of these results are doubtful; see the notes after them."], "r²SCAN+rVV10": {"top_eV": 0.96, "reaction_energy_with_the_by_product_in_the_gas_eV": 0.82}, "notes_on_the_results": {"doubts": ["Another proposed path, which might be lower, came to nothing in DFT."]}}], "notes_on_the_results": {"doubts": ["D3's coefficients for Ru switch near these structures, by a step of about 0.12 eV for each such atom, so HSE06-D3(BJ)'s values are less sure."]}}, "SiO₂": {"cell": "1.45 nm², 101 atoms before the gas, 1×1 k-points and 540 eV", "doubts": ["Some of these results are doubtful; see the notes after them."], "whole_molecule": {"held_by": "2 hydrogen bonds between its O and the face's H", "shortest_distances_Å": {"its O to the face's H": 1.78}, "bader_charge_of_the_bound_molecule_e": 0.03, "binding_energy_eV": {"r²SCAN+rVV10": -1.08, "rev-vdW-DF2": -0.96, "optB88-vdW": -1.32, "HSE06-D3(BJ)": -1.16, "ωB97M-V": -1.03, "spread": "0.36 eV (33%)"}, "vibrations": "calculated", "desorption": {"log10_prefactor_per_second_at_250_C": 19.2, "log10_rate_constant_per_second": {"r²SCAN+rVV10": [7.8, 10.0, 11.4], "rev-vdW-DF2": [9.1, 11.1, 12.4], "optB88-vdW": [4.9, 7.6, 9.5], "HSE06-D3(BJ)": [6.8, 9.2, 10.8], "ωB97M-V": [8.3, 10.4, 11.8], "spread": [4.2, 3.5, 2.9]}}}, "fastest_reaction_by_r²SCAN+rVV10_at_250_C": {"equation": "O–H* + RuCpEt(CO)₂ → O–Ru(C₅H₅)(CO)₂* + C₂H₆", "doubts": ["Its top is the highest structure on the lowest way through all that DFT's search calculated, and may be no true saddle.", "Some of these results are doubtful; see the notes after them."], "sort": "exchange of its Et with the face's O–H", "lengths_at_its_top_Å": {"O–H, parting": 1.42, "Ru–C, parting": 2.34, "H–C, forming": 1.39, "Ru–O, forming": 3.1}, "barrier_eV": {"r²SCAN+rVV10": 1.19, "rev-vdW-DF2": 1.11, "optB88-vdW": 1.16, "HSE06-D3(BJ)": 1.22, "ωB97M-V": 1.09, "spread": "0.13 eV (11%)"}, "top_eV": {"r²SCAN+rVV10": 0.11, "rev-vdW-DF2": 0.14, "optB88-vdW": -0.16, "HSE06-D3(BJ)": 0.06, "ωB97M-V": 0.06, "spread": "0.30 eV (273%)"}, "reaction_energy_with_the_by_product_in_the_gas_eV": {"r²SCAN+rVV10": -1.17, "rev-vdW-DF2": -1.12, "optB88-vdW": -1.42, "HSE06-D3(BJ)": -1.27, "ωB97M-V": -1.4, "spread": "0.30 eV (26%)"}, "desorption_barrier_of_the_by_product_eV": {"r²SCAN+rVV10": 0.19, "rev-vdW-DF2": 0.16, "optB88-vdW": 0.24, "HSE06-D3(BJ)": 0.19, "ωB97M-V": 0.19, "spread": "0.08 eV (42%)"}, "vibrations": "calculated", "log10_prefactor_per_second_at_250_C": 14.1, "notes_on_the_results": {"doubts": ["An approximate top stands in for its transition state, so its rate is rough."]}}, "log10_rate_of_the_fastest_reaction_per_site_per_second": {"r²SCAN+rVV10": [-2.1, -2.0, -1.8], "rev-vdW-DF2": [-2.5, -2.2, -2.0], "optB88-vdW": [1.0, 0.6, 0.4], "HSE06-D3(BJ)": [-1.5, -1.5, -1.4], "ωB97M-V": [-1.5, -1.4, -1.4], "spread": [3.5, 2.8, 2.4]}, "other_reactions": [{"equation": "O–H* + RuCpEt(CO)₂ → O–RuEt(CO)₂* + CpH", "doubts": ["Some of these results are doubtful; see the notes after them."], "r²SCAN+rVV10": {"top_eV": 0.49, "reaction_energy_with_the_by_product_in_the_gas_eV": 1.08, "the_same_with_the_product_settled_to_a_lower_form_which_the_rates_do_not_use_eV": 0.85}, "notes_on_the_results": {"doubts": ["Its rate has the by-product leave before the product takes its settled form, which has more bonds to the face. If the two go together, the reaction may last more readily than its rate says, by up to 2.1 decades in r²SCAN+rVV10 at 250 °C."]}}, {"equation": "RuCpEt(CO)₂ → Ru(C₅H₅)Et(CO)* + CO", "r²SCAN+rVV10": {"top_eV": 1.34, "reaction_energy_with_the_by_product_in_the_gas_eV": 1.46, "the_same_with_the_product_settled_to_a_lower_form_which_the_rates_do_not_use_eV": 1.31}}], "notes_on_the_results": {"doubts": ["D3's coefficients for Ru switch near these structures, by a step of about 0.08 eV for each such atom, so HSE06-D3(BJ)'s values are less sure."]}}}, "co_reactant_on_the_clean_surface": {"oxidised Cu": {"cell": "1.43 nm², 120 atoms before the gas, 1×1 k-points and 540 eV", "whole_molecule": {"held_by": "no bond or hydrogen bond, going by distances", "shortest_distances_Å": {"its H to the face's Cu": 3.04}, "bader_charge_of_the_bound_molecule_e": -0.01, "binding_energy_eV": {"r²SCAN+rVV10": -0.09, "rev-vdW-DF2": -0.07, "optB88-vdW": -0.09, "HSE06-D3(BJ)": -0.1, "spread": "0.03 eV"}, "vibrations": "calculated", "desorption": {"log10_prefactor_per_second_at_250_C": 12.2, "log10_rate_constant_per_second": {"r²SCAN+rVV10": [12.2, 12.3, 12.2], "rev-vdW-DF2": [12.5, 12.4, 12.4], "optB88-vdW": [12.2, 12.2, 12.2], "HSE06-D3(BJ)": [12.1, 12.1, 12.1], "spread": [0.4, 0.3, 0.3]}}}, "fastest_reaction_by_r²SCAN+rVV10_at_250_C": {"equation": "OH* + H₂ → H* + H₂O", "sort": "condensation of its H–H with the face's O–H group", "lengths_at_its_top_Å": {"H–H, parting": 0.88, "H–O, forming": 1.52, "Cu–H, forming": 1.6}, "barrier_eV": {"r²SCAN+rVV10": 1.02, "rev-vdW-DF2": 1.06, "optB88-vdW": 1.12, "HSE06-D3(BJ)": 1.07, "spread": "0.10 eV (10%)"}, "reaction_energy_with_the_by_product_in_the_gas_eV": {"r²SCAN+rVV10": 0.1, "rev-vdW-DF2": 0.08, "optB88-vdW": 0.18, "HSE06-D3(BJ)": 0.02, "spread": "0.16 eV (160%)"}, "desorption_barrier_of_the_by_product_eV": "The products lie under 0.1 eV higher apart than where the path ended, which may be a strained state.", "vibrations": "calculated", "log10_prefactor_per_second_at_250_C": 10.5}, "log10_rate_of_the_fastest_reaction_per_site_per_second": {"r²SCAN+rVV10": [-7.4, -5.2, -3.7], "rev-vdW-DF2": [-8.1, -5.8, -4.2], "optB88-vdW": [-8.5, -6.1, -4.4], "HSE06-D3(BJ)": [-7.8, -5.5, -4.0], "spread": [1.1, 0.9, 0.7]}, "other_reactions": [{"equation": "H₂ → H* + H*", "doubts": ["Some of these results are doubtful; see the notes after them."], "notes_on_the_results": {"doubts": ["At 250 °C its product mostly falls back.", "A stretch of its way has no located saddle, and a higher one may lie there.", "A path with a saddle 0.29 eV lower was passed over, for its poorer product or its other stages."]}}]}}, "co_reactant_on_what_the_precursor_leaves_at_250_C": {"oxidised Cu": {"the_fragment": "It's the product of O–H* + RuCpEt(CO)₂ → O–RuEt(CO)₂* + CpH. The fragment is taken as given. By r²SCAN+rVV10 at 250 °C and 10 Pa it forms at 10^-5.8 s⁻¹ for each site. That first reaction has doubts of its own. An atom that is called the face's may be the fragment's.", "cell": "1.43 nm², 131 atoms before the gas, 1×1 k-points and 540 eV", "whole_molecule": {"held_by": "no bond or hydrogen bond, going by distances", "shortest_distances_Å": {"its H to the face's Cu": 2.94}, "bader_charge_of_the_bound_molecule_e": -0.01, "binding_energy_eV": {"r²SCAN+rVV10": -0.09, "rev-vdW-DF2": -0.06, "optB88-vdW": -0.08, "HSE06-D3(BJ)": -0.07, "spread": "0.03 eV"}, "vibrations": "calculated", "desorption": {"log10_prefactor_per_second_at_250_C": 12.7, "log10_rate_constant_per_second": {"r²SCAN+rVV10": [12.7, 12.7, 12.7], "rev-vdW-DF2": ["at once", 13.0, 13.0], "optB88-vdW": [12.8, 12.8, 12.8], "HSE06-D3(BJ)": [12.9, 12.9, 12.9], "spread": [null, 0.3, 0.3]}}}, "fastest_reaction_by_r²SCAN+rVV10_at_250_C": {"equation": "RuEt(CO)₂* + H₂ → RuH(CO)₂* + C₂H₆", "doubts": ["Some of these results are doubtful; see the notes after them."], "sort": "transfer of its hydrogen to the fragment's Et", "lengths_at_its_top_Å": {"H–H, parting": 1.17, "Ru–C, parting": 2.27, "H–C, forming": 1.46, "Ru–H, forming": 1.7}, "barrier_eV": {"r²SCAN+rVV10": 1.09, "rev-vdW-DF2": 1.11, "optB88-vdW": 1.2, "HSE06-D3(BJ)": 1.06, "spread": "0.14 eV (13%)"}, "top_eV": {"r²SCAN+rVV10": 1.01, "rev-vdW-DF2": 1.06, "optB88-vdW": 1.12, "HSE06-D3(BJ)": 0.99, "spread": "0.13 eV (13%)"}, "reaction_energy_with_the_by_product_in_the_gas_eV": {"r²SCAN+rVV10": 0.33, "rev-vdW-DF2": 0.57, "optB88-vdW": 0.65, "HSE06-D3(BJ)": 0.47, "spread": "0.32 eV (97%)"}, "the_same_with_the_product_settled_to_a_lower_form_which_the_rates_do_not_use_eV": {"r²SCAN+rVV10": -0.49, "rev-vdW-DF2": -0.45, "optB88-vdW": -0.36, "HSE06-D3(BJ)": -0.57, "spread": "0.21 eV (43%)"}, "desorption_barrier_of_the_by_product_eV": {"r²SCAN+rVV10": 0.34, "rev-vdW-DF2": 0.27, "optB88-vdW": 0.37, "HSE06-D3(BJ)": 0.36, "spread": "0.10 eV (29%)"}, "vibrations": "calculated", "log10_prefactor_per_second_at_250_C": 10.4, "notes_on_the_results": {"doubts": ["A stretch of its way has no located saddle, and a higher one may lie there."]}}, "log10_rate_of_the_fastest_reaction_per_site_per_second": {"r²SCAN+rVV10": [-8.9, -6.5, -4.9], "rev-vdW-DF2": [-9.5, -7.0, -5.3], "optB88-vdW": [-10.3, -7.7, -5.8], "HSE06-D3(BJ)": [-8.8, -6.4, -4.8], "spread": [1.5, 1.3, 1.0]}}, "SiO₂": {"the_fragment": "It's the product of O–H* + RuCpEt(CO)₂ → O–Ru(C₅H₅)(CO)₂* + C₂H₆. The fragment is taken as given. By r²SCAN+rVV10 at 250 °C and 10 Pa it forms at 10^-2.0 s⁻¹ for each site. That first reaction has doubts of its own. An atom that is called the face's may be the fragment's.", "cell": "1.45 nm², 115 atoms before the gas, 1×1 k-points and 540 eV", "whole_molecule": {"held_by": "no bond or hydrogen bond, going by distances", "shortest_distances_Å": {"its H to the face's H": 2.19}, "bader_charge_of_the_bound_molecule_e": 0.01, "binding_energy_eV": {"r²SCAN+rVV10": -0.1, "rev-vdW-DF2": -0.09, "optB88-vdW": -0.11, "HSE06-D3(BJ)": -0.11, "ωB97M-V": -0.1, "spread": "0.02 eV (20%)"}, "vibrations": "calculated", "desorption": {"log10_rate_constant_per_second": {"r²SCAN+rVV10": ["at once", "at once", "at once"], "rev-vdW-DF2": ["at once", "at once", "at once"], "optB88-vdW": ["at once", "at once", 13.1], "HSE06-D3(BJ)": ["at once", "at once", 13.1], "ωB97M-V": ["at once", "at once", "at once"]}}}, "fastest_reaction_by_r²SCAN+rVV10_at_250_C": {"equation": "Ru(C₅H₅)(CO)₂* + H₂ → RuH(C₅H₅)(CO)₂* + H*, with that H on an atom that held the fragment, and then RuC₇H₆O₂ leaves to the gas", "doubts": ["Some of these results are doubtful; see the notes after them."], "sort": "scission of its H–H bond across the fragment's bond to the face", "lengths_at_its_top_Å": {"H–H, parting": 0.76, "H–O, forming": 2.11, "Ru–H, forming": 2.37}, "barrier_eV": {"r²SCAN+rVV10": 1.15, "rev-vdW-DF2": 1.13, "optB88-vdW": 1.13, "HSE06-D3(BJ)": 1.19, "ωB97M-V": 1.19, "spread": "0.06 eV (5%)"}, "top_eV": {"r²SCAN+rVV10": 1.06, "rev-vdW-DF2": 1.04, "optB88-vdW": 1.02, "HSE06-D3(BJ)": 1.08, "ωB97M-V": 1.09, "spread": "0.07 eV (7%)"}, "reaction_energy_with_the_by_product_in_the_gas_eV": {"r²SCAN+rVV10": 0.25, "rev-vdW-DF2": 0.29, "optB88-vdW": 0.64, "HSE06-D3(BJ)": 0.24, "ωB97M-V": 0.35, "spread": "0.40 eV (160%)"}, "desorption_barrier_of_the_by_product_eV": {"r²SCAN+rVV10": 0.9, "rev-vdW-DF2": 0.83, "optB88-vdW": 1.1, "HSE06-D3(BJ)": 1.02, "ωB97M-V": 0.96, "spread": "0.27 eV (30%)"}, "vibrations": "calculated", "log10_prefactor_per_second_at_250_C": 12.0, "notes_on_the_results": {"doubts": ["Its by-product was taken away and the rest relaxed. A short scan of any bond that held it met nothing harder than the reaction itself, but no saddle was searched for, so the rate is an upper limit."]}}, "log10_rate_of_the_fastest_reaction_per_site_per_second": {"r²SCAN+rVV10": [-8.7, -6.1, -4.4], "rev-vdW-DF2": [-8.5, -6.0, -4.2], "optB88-vdW": [-8.3, -5.8, -4.1], "HSE06-D3(BJ)": [-8.9, -6.3, -4.5], "ωB97M-V": [-9.0, -6.4, -4.6], "spread": [0.7, 0.6, 0.5]}, "other_reactions": [{"equation": "Ru(C₅H₅)(CO)₂* + H₂ → RuH(CO)₂* + CpH", "r²SCAN+rVV10": {"top_eV": 1.81, "reaction_energy_with_the_by_product_in_the_gas_eV": 1.3}, "notes_on_the_results": {"doubts": ["At its path's end the fragment's metal has lost its last bond to the face, which the equation doesn't show."]}}]}}, "comparison": {"about": "These are calculated steps on ideal slabs, and no forecast of whether or where a film grows, even where the methods agree. A rule that we built on such steps called 22 of 50 published cases of selective deposition rightly (44%), where always saying “no selectivity” gets 25. What follows comes from the same states as the rates above. The precursor's uptake is how often an empty site gains it for at least a second. Where the bound molecule stays that long, every collision is assumed to count, less any that a calculated saddle before that state turns back. Otherwise it's the collisions times the chance of its likeliest reaction that leaves its central atom there. It has a range where a product can fall back or carry that atom off, or where the whole molecule, if it ignored its neighbours, would fill most sites but leaves within a second, as the further step that uses that state up takes a second or no time. Where r²SCAN+rVV10 has a by-product leave within that second, its calculated exit is the further step, and gives no range.", "log10_of_the_precursor's_uptake_on_oxidised Cu_over_that_on_SiO₂": {"rev-vdW-DF2": [-6.9, -6.3, "-5.8 to -4.6"], "optB88-vdW": [-8.4, -7.2, -6.2], "HSE06-D3(BJ)": [-5.2, -4.5, "-5.6 to -3.4"]}, "at_250_C": "By r²SCAN+rVV10, on oxidised Cu the precursor is taken up by reacting (O–H* + RuCpEt(CO)₂ → O–RuEt(CO)₂* + CpH), at about 10^-6 s⁻¹. On oxidised Cu part of that reaction's way has no calculated top, so the rate may be too high. On SiO₂ the precursor is taken up by reacting (O–H* + RuCpEt(CO)₂ → O–Ru(C₅H₅)(CO)₂* + C₂H₆), at very roughly 10^-2 s⁻¹. On SiO₂ the top is approximate, so the rate is rough. Its calculated uptake is at least tenfold faster on SiO₂ by all 4 methods."}, "run_times": {"about": "Measured hours of all the calculations that this pair draws on, most of which other records share. A card is a GPU.", "programs": ["dft", "dft", "PET-MAD-S 1.6.0", "simple-dftd3 1.7"], "r²SCAN+rVV10": {"core_hours": 778.79, "card_hours": 0.09}, "rev-vdW-DF2": {"core_hours": 33.1}, "optB88-vdW": {"core_hours": 40.41}, "HSE06-D3(BJ)": {"core_hours": 186.15, "card_hours": 0.18}, "ωB97M-V": {"core_hours": 4.29, "card_hours": 0.27}, "searches, and other runs": {"core_hours": 421.62, "card_hours": 0.46}}}